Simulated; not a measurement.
{"formula": "LiPbPuBr6", "space_group": "P-31c", "property": "refractive index and optical absorption", "method": {"name": "r²SCAN+rVV10 by independent particles, moved to HSE06's gap, without excitons, local fields, phonons or spin–orbit coupling", "program": "dft", "known_error": "We have no test on magnets, and in our tests on 54 other crystals with direct gaps over 1.2 eV, it missed the refractive index measured below the gap by 3% on average."}, "notes": ["Spin–orbit coupling, which is left out, splits a partly filled f shell, and may change the gap and this spectrum markedly.", "The onsets share the error of HSE06's gap. We have no test on such magnets, and in our tests on four magnetic dioxides of actinides HSE06 missed the measured gap by 0.3 eV on average.", "The remaining notes are on the crystal's structure and ground state.", "A partly filled 5f shell has several states in r²SCAN, and a calculation can end in one that is up to 0.1 eV per atom above the lowest, with another gap and another ranking of the magnetic orders.", "r²SCAN puts the filled 5f levels of plutonium too high and the empty ones too low, so the real gap may be much wider than r²SCAN's, as it was by 1.5 to 2 eV in our tests of three dioxides.", "With spin–orbit coupling a gap in r²SCAN+rVV10 is usually too narrow, so it needn't be nearer the real one than the gap without.", "r²SCAN+rVV10 can choose the wrong magnetic order, or give one to a crystal that really has none."], "caution": "Some of these results are doubtful; see the notes after them.", "values": {"refractive_index_at_long_wavelengths": 1.9, "electronic_permittivity": 3.6, "refractive_index_at_589_nm": 1.94, "refractive_index_at_589_nm_by_polarisation": {"across c": 1.94, "along c": 1.92}, "birefringence_at_long_wavelengths": 0.021, "birefringence_at_589_nm": 0.022, "abbe_number": 31, "onset_of_direct_absorption_at_1_per_μm_eV": 3.57, "onset_above_band_gap_eV": 0.28, "onset_of_direct_absorption_at_10_per_μm_eV": 5.22, "direct_absorption_at_589_nm_per_μm": 0, "efficiency_of_an_ideal_solar_cell_0.5_μm_thick_by_direct_absorption_percent": 0.6}, "structure": {"cell": {"a": 7.131, "c": 13.001}, "sites": [["Li", "2c", "1/3", "2/3", 0.25], ["Pb", "2b", 0, 0, 0], ["Pu", "2d", "2/3", "1/3", 0.25], ["Br", "12i", 0.0153, 0.3609, 0.1281]], "relaxed_in": "r²SCAN+rVV10", "starting_structure": "a calculated one from the Alexandria database"}, "ground_state": {"method": "r²SCAN+rVV10", "program": "dft", "energy_above_hull_meV_per_atom": 37, "magnetic_order": "ferromagnetic", "kind_of_order_is_decided_in_this_method": false}, "notes_on_the_results": {"notes": ["Every transition is moved up by 2.26 eV, which makes the least direct gap 3.32 eV, as in HSE06. The band gap in HSE06 is 3.29 eV, and without phonons nothing is absorbed between the two.", "The transition across r²SCAN+rVV10's least direct gap, at M, is forbidden or nearly so: its Kane energy 2|p|²/m is under 0.01 eV. No transition at that point up to 3.0 eV higher has a mean Kane energy of 1 eV.", "The polarisations' onsets lie close together: their spread, from where one reaches 1 per μm to where all do, is 0.03 eV.", "Up to 10 eV, the mean ε₂, smoothed by 0.1 eV, has peaks of 0.11 at 3.6 eV, 5.0 at 6.8 eV and 6.2 at 7.6 eV.", "The shift exceeds the gap that it corrects, so the strength of the absorption near the edge is uncertain. Where that absorption is strong, the index is uncertain too, even at long wavelengths. In a magnet one shift for all transitions is crude, and those within an ion's own shell, which colour many such crystals, are missing. Its magnetic order, with its orbitals, has less symmetry than the given structure, and so adds to any difference between polarisations. Domains, or warmth, would average that part out. With Pb and Pu, spin–orbit coupling could lower the edge by anything from almost nothing to about 1.2 eV, and no value from this spectrum is corrected for that. If p, d or f levels of Pb and Pu form a band edge, spin–orbit coupling mixes them, which can brighten a weak or forbidden transition, though not one that parity forbids. r²SCAN+rVV10 misplaces the f levels of Pu, so the transitions from or to them are unreliable.", "The order of its spins splits polarisations that the given structure makes alike, so the spread of the onsets is unsure, and the birefringence may owe something to that order.", "The remaining notes are on the crystal's structure and ground state.", "The ground state's moments on plutonium are the spins alone, without the orbital moments that spin–orbit coupling brings. The real moments on plutonium, and their order, may be quite different, or they may vanish.", "The magnetic order is undecided, since the lowest states are too close to rank with confidence. The spins lie 7.1 Å or more apart and hardly couple, so they would be paramagnetic at all but the lowest temperatures.", "A distortion to a lower symmetry strains the crystal by up to 0.5%, which is averaged out in the structure that is given."]}, "run_times": {"this_property": ["HSE06 single point with band energies, 2 runs (18 atoms, 18 k-points, bands at 5 k-points, spin-polarised): 6.0 to 7.2 min each on 32 vCPUs (Intel Xeon).", "PBEsol+U single point, 2 runs (18 atoms, 4 k-points, spin-polarised): 23 to 39 s each on 4 vCPUs (Intel Xeon).", "PBEsol+U search for the lowest filling of the orbitals (18 atoms, 4 k-points, spin-polarised, light settings): 1.8 min on 4 vCPUs (Intel Xeon).", "r²SCAN+rVV10 single point with independent-particle optics, 2 runs (18 atoms, 75 k-points, spin-polarised): 64 s (1 k-point for the optics, 54 empty bands) and 15 min (123 empty bands, k·p interpolation between the k-points) on 16 vCPUs.", "Together these used 12 vCPU-hours."]}}